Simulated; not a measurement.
{"formula": "Al5P3Se3", "space_group": "Pmm2", "property": "second-order optical susceptibility", "method": {"name": "r²SCAN perturbation theory to third order, for the electrons at low frequency with the ions held", "program": "The DFT code, with our own scripts for the figures over directions", "known_error": "In our tests on CdTe, ZnGeP₂, GaAs and ZnO, whose gaps in r²SCAN are under 1.5 eV, the largest entries were 1.2, 1.2, 1.35 and 3.2 times those measured with infrared light (ZnO's by Zu et al., arXiv:2304.14532), and a smaller entry was far rougher."}, "notes": ["The response has local fields but no excitons, and keeps r²SCAN's own gap, which is about 1.2 eV on its k-mesh, though a mesh can miss the band edges.", "d is half of χ⁽²⁾, in Voigt's notation with x, y and z along a, b and c. Symmetry, and Kleinman's at low frequency, gives the entries that aren't listed, and all change sign in the inverted crystal.", "A powder's d is Kurtz and Perry's root mean square over orientations, which ignores phase matching. The largest d is a size, without its sign.", "The remaining notes are on the crystal's structure and ground state.", "The gap in r²SCAN is typically 20 to 30% too narrow, by our tests."], "structure": {"cell": {"a": 3.866, "b": 11.598, "c": 5.53}, "sites": [["Al", "1a", 0, 0, 0], ["Al", "2g", 0, 0.3379, 0.0051], ["Al", "2h", 0.5, 0.1642, 0.4965], ["P", "1c", 0.5, 0, 0.7499], ["P", "2g", 0, 0.1679, 0.2482], ["Se", "1b", 0, 0.5, 0.2512], ["Se", "2h", 0.5, 0.3387, 0.7344]], "relaxed_in": "r²SCAN", "starting_structure": "a calculated one, made by putting other elements into a structure from the Materials Project or the Crystallography Open Database and relaxing it with the learned potential PET-OMat"}, "values": {"powder_d_pm_per_V": 12.5, "largest_d_with_pump_and_harmonic_polarised_alike_pm_per_V": 17.5, "light_polarised_for_that_d": "at θ = 56° from z and φ = 90° from x", "d_pm_per_V": {"d32": 15.8, "d31": -13.6, "d33": -3.85}, "refractive_indices_for_light_polarised": {"along a": 2.526, "along b": 2.526, "along c": 2.523}, "miller_ratio_pm_per_V": 0.081}, "ground_state": {"method": "r²SCAN", "program": "dft", "energy_above_hull_meV_per_atom": 5, "magnetic_order": "none"}, "notes_on_the_results": {"notes": ["Miller's ratio is the powder's d over the cube of the mean linear susceptibility. The run bounds its own numerical error at 0.04 pm/V in an entry of d."]}, "run_times": {"this_property": ["r²SCAN DFPT Raman tensors and χ⁽²⁾ with their ground state (11 atoms, 48 k-points, 432-point k-mesh for the density and further k-points of its own for the field's response): 4.6 min on 16 vCPUs (Intel Xeon)."]}}